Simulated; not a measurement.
{"formula": "In2Ga4O9", "space_group": "P-3c1", "property": "relaxed structure and formation energy", "method": {"name": "r²SCAN", "program": "dft", "known_error": "On oxides and halides in our tests, it missed measured formation enthalpies by 0.07 eV per atom and volumes by 1% on average. Its competing phases and elements may have used any of our builds. Put on one zero, their energies agreed within 0.13 meV per atom in nine of ten, but about one magnetic run in fifty ended in another state."}, "notes": ["A learned potential took the relaxation's first steps, and DFT finished it. No distortion of lower symmetry was looked for, except any that an order of spins or orbitals brings, so the crystal may be unstable against one.", "The hull is built from a list of measured and predicted phases of these elements, in the same method. Most of those were relaxed by a learned potential and then loosely by DFT, which in a few left the potential's cell as it was.", "A label such as Ga1 counts that element's sites, in the structure's order.", "The formation energy is relative to tetragonal In, α-Ga and O₂ molecules.", "Our list of phases has no other structure of this formula, so none was compared.", "The gap in r²SCAN is typically 20 to 30% too narrow, by our tests."], "values": {"formation_energy_eV_per_atom": -1.958, "energy_above_hull_meV_per_atom": 51, "cohesive_energy_eV_per_atom": 4.74, "band_gap_eV": 2.7, "gap_is_direct": false, "least_direct_gap_eV": 2.76, "density_g_per_cm3": 6.8, "volume_Å3_per_atom": 10.63, "magnetic_order": "none", "dimensions_of_bonding": 3, "is_polar": false, "nearest_neighbours_Å": {"Ga–O": 1.94, "In–O": 2.09}, "neighbours": {"In": "6 O (3 at 2.09 and 3 at 2.25 Å) [InO₆ octahedron, angles 79 to 106°]", "Ga1": "6 O (3 at 1.95 and 3 at 2.05 Å) [GaO₆ octahedron, angles 79 to 102°]", "Ga2": "6 O (3 at 1.94 and 3 at 2.12 Å) [GaO₆ octahedron, angles 76 to 103°]", "O1": "2 Ga at 1.94 Å (123° apart) and 2 In at 2.25 Å", "O2": "3 Ga (1 at 1.95, 1 at 2.05 and 1 at 2.12 Å) and 1 In at 2.09 Å"}, "shortest_distances_of_other_pairs_Å": {"Ga–Ga": 2.88, "In–In": 3.05, "In–Ga": 3.06}, "lowest_mixture_of_other_formulas": [{"formula": "InGaO3", "space_group": "P6_3/mmc", "share_of_atoms": 0.667, "formation_energy_eV_per_atom": -1.971, "structure_is_from": "the Materials Project"}, {"formula": "Ga2O3", "space_group": "C2/m", "share_of_atoms": 0.333, "formation_energy_eV_per_atom": -2.087, "structure_is_from": "the Materials Project"}], "energy_above_that_mixture_meV_per_atom": 51}, "structure": {"cell": {"a": 5.158, "c": 13.838}, "sites": [["In", "4c", 0, 0, 0.1397], ["Ga", "4d", "1/3", "2/3", 0.019], ["Ga", "4d", "1/3", "2/3", 0.3108], ["O", "6f", 0.6785, 0, 0.25], ["O", "12g", 0.0295, 0.3876, 0.419]], "relaxed_in": "r²SCAN", "before_relaxation": {"source": "a calculated one from the Alexandria database", "space_group": "P-3c1", "cell": {"a": 5.232, "c": 14.034}, "sites": [["In", "4c", 0, 0, 0.1395], ["Ga", "4d", "1/3", "2/3", 0.0191], ["Ga", "4d", "1/3", "2/3", 0.3103], ["O", "6f", 0.6795, 0, 0.25], ["O", "12g", 0.0299, 0.3875, 0.419]]}}, "notes_on_the_results": {"notes": ["Through its 6 O, In shares a face with 1 In, edges with 3 Ga, and corners with 9 Ga. Through its 6 O, Ga1 shares a face with 1 Ga, edges with 3 Ga, and corners with 6 In and 3 Ga (Ga–O–Ga 138°). Through its 6 O, Ga2 shares a face with 1 Ga, edges with 3 In, and corners with 3 In and 6 Ga (Ga–O–Ga 123 to 138°).", "No moments survive from a start with parallel spins.", "The band gap is indirect, from a point near k = (0.17, 0.17, 0) to Γ. The least direct gap lies at Γ. Here k is in the reciprocal axes of the conventional cell."]}, "run_times": {"relaxation_and_ground_state": ["The learned potential PET-MAD, first guess at the structure, which DFT may not use (30 atoms): 16 s on 4 vCPUs (AMD EPYC).", "r²SCAN single point, 2 runs (30 atoms): 17 s (36 k-points, spin-polarised) and 26 s (144 k-points) on 4 vCPUs (Intel Xeon).", "r²SCAN relaxation (30 atoms, 36 k-points, 4 steps): 12 s on 4 vCPUs (AMD EPYC 9R45).", "r²SCAN single point with band energies, 2 runs (30 atoms, 36 k-points): 18 s (bands at 49 k-points) and 24 s (bands at 42 k-points) on 4 vCPUs.", "Together these used 7.5 vCPU-minutes."]}}